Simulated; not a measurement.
{"formula": "K2TiW3O12", "space_group": "R-3m", "property": "Bader charges", "method": {"name": "r²SCAN, with Bader's analysis of the density", "program": "our DFT code", "known_error": "In our tests on over 100 crystals, our DFT code's and VASP's mean charges of an element differed by 0.01 e in the median, and by about 0.3 e at most, in perchlorates, where our DFT code's match a calculation with all the electrons."}, "notes": ["A Bader charge is not an oxidation state: in a salt it's usually smaller, and in an alloy it also counts how the atoms share the space.", "Our own script averages the atoms' charges, and gives any maximum of the density on a bond between two like atoms of a non-metal or metalloid to those atoms.", "The values leave out spin–orbit coupling.", "The remaining notes are on the crystal's structure and ground state.", "The gap in r²SCAN is typically 20 to 30% too narrow, by our tests.", "With spin–orbit coupling a gap in r²SCAN is usually too narrow, so it needn't be nearer the real one than the gap without."], "values": {"mean_charges_e": {"K": 0.93, "Ti": 2.4, "W": 3.19, "O": -1.15}, "mean_basin_volumes_Å3": {"K": 23.8, "Ti": 6.7, "W": 8.6, "O": 15.2}}, "structure": {"cell": {"a": 7.263, "c": 17.575}, "sites": [["K", "6c", 0, 0, 0.3512], ["Ti", "3a", 0, 0, 0], ["W", "9d", 0.5, 0, 0.5], ["O", "18h", 0.1231, 0.8769, 0.1887], ["O", "18h", 0.1255, 0.8745, 0.9356]], "relaxed_in": "r²SCAN", "starting_structure": "a calculated one from the Alexandria database"}, "ground_state": {"method": "r²SCAN", "program": "our DFT code", "energy_above_hull_meV_per_atom": 26, "magnetic_order": "none"}, "run_times": {"this_property": ["Our DFT code, r²SCAN single point with Bader charges (18 atoms, 5×5×5 k-mesh): 42 s on 4 vCPUs (Intel Xeon)."]}}